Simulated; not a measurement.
{"formula": "CrAl5", "space_group": "R-3c", "property": "optical response and colour of a metal", "method": {"name": "r²SCAN", "program": "dft", "known_error": "In our tests on 21 metals, its reflectance near 633 nm missed the measured one by 4 percentage points in the median, but by 19 to 28 in copper, TiN and AuAl₂, and in an earlier test by 38 in VN."}, "notes": ["The spectrum is that of independent particles, without local fields or spin–orbit coupling. The free electrons' damping isn't calculated, but taken as 0.1 eV. The transitions between bands are smeared by 0.1 eV, and their lifetimes, which would smooth peaks and dips, are left out.", "A reflectance is a flat surface's at normal incidence, and the colour is that of its mirror reflection in daylight. They and ε are means over polarisations. The film is free-standing and has that mean ε, and the sunlight is AM1.5G. The sphere is far smaller than the wavelength, and a value for a range is a mean over photon energy.", "These are the figures of the magnetic order that is given, and can change much with that order. The plasma energy and colour can be far off if the moments are false.", "The lowest plasmon is taken as the first energy at which ε₁ rises through zero with an ε₂ under 2, or under 5 if that zero is sharp. The strongest peak of energy loss can lie far higher. Over 8 eV ε₁ often grazes zero, so the plasmon can be many eV wide, and another zero could have counted. Its energy hasn't been tested against measurement.", "The remaining notes are on the crystal's structure and ground state.", "r²SCAN puts the magnetic metals Cr, Fe and Co too low in energy beside many of their compounds, so one that has been made can seem unstable, most of all where that element is among its competing phases.", "r²SCAN can give a metal moments that are too large, or that the real one lacks, and can choose the wrong order."], "structure": {"cell": {"a": 4.834, "c": 26.26}, "sites": [["Cr", "6b", 0, 0, 0], ["Al", "12c", 0, 0, 0.1684], ["Al", "18e", 0.3435, 0, 0.25]], "relaxed_in": "r²SCAN", "starting_structure": "a guess, made by putting other elements into another crystal's structure, and relaxing or resizing it with learned potentials"}, "values": {"unscreened_plasma_energy_of_free_electrons_eV": 3.35, "least_unscreened_plasma_energy_over_polarisations_eV": 3.11, "polarisation_of_plasmon_and_onset": "along c", "lowest_plasmon_eV": 17.08, "interband_onset_eV": null, "reflectance_percent": {"450 nm": 65, "550 nm": 63, "633 nm": 62, "650 nm": 61}, "permittivity_at_633_nm": {"ε1": 9.7, "ε2": 40}, "interband_ε2": {"0.5 eV": 57, "0.75 eV": 45, "1 eV": 43, "1.25 eV": 50, "1.5 eV": 50, "2 eV": 41, "3 eV": 31, "5 eV": 8.3}, "colour_CIELAB": {"L*": 84, "a*": 0, "b*": -1, "C*": 1}, "sunlight_absorbed_by_an_opaque_piece_percent": 36, "daylight_through_a_10_nm_film_percent": 9, "width_of_hyperbolic_range_eV": 0.0, "absorption_of_a_small_sphere_in_water_um2_per_um3": {"400 to 700 nm": 7.1, "700 to 1350 nm": 2.5}, "mean_interband_ε2_from_800_to_2500_nm": 48}, "ground_state": {"method": "r²SCAN", "program": "dft", "energy_above_hull_meV_per_atom": 50, "magnetic_order": "antiferromagnetic"}, "notes_on_the_results": {"notes": ["The free electrons' plasma energy is 3.35 eV (3.1 across c and 3.8 along c). The plasmon is given for light polarised along c, where the crystal conducts best. That polarisation's ε₁ first rises through zero at 0.53 eV, but with an ε₂ of 69 that is too damped to count as a plasmon. The lowest zero that is sharp, or has little loss, is the plasmon at 17.08 eV.", "Up to 8 eV, the mean ε₂ of the transitions between bands has a local peak of 50 at 1.3 eV. For light polarised along c, the ε₂ of the transitions between bands is already over 1 at 0.3 eV, the lowest energy that is looked at, so no onset is given. A clear window, in which it stays under 1 just above the plasmon, is looked for only where the plasmon lies under 5 eV.", "At 633 nm, depending on the polarisation, it reflects 61% across c and 64% along c, a contrast of 3 points.", "The absorption of a small sphere of it in water has no strong, clear peak between 0.5 and 5 eV, but rises to 31 μm² per μm³ by 5 eV. The sphere's plasmon needs ε₁ near −3.5 and a small ε₂.", "From 1.98 eV to 2.22 eV, ε₁ is negative for one polarisation and positive for another, and that is the widest of several such stretches. But to count as hyperbolic it has to be larger in size than ε₂ in both, and no such range is 0.05 eV wide. Within that stretch it comes nearest at 2.12 eV, where ε is 9.8 + 46i across c and −1.6 + 35i along c."]}, "run_times": {"this_property": ["r²SCAN single point with independent-particle optics (12 atoms, 500 k-points, 97 bands, k·p interpolation between the k-points, spin-polarised): 49 s on 16 vCPUs (AMD EPYC)."]}}